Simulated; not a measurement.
{"formula": "WO3", "space_group": "Pm-3m", "property": "elastic stiffness", "method": {"name": "r²SCAN, from the stresses under strains of about 1% with the atoms relaxed, at 0 K", "program": "dft", "known_error": "In our tests of r²SCAN on semiconductors and insulators without moments, the bulk modulus was typically 6% from the measured one (167 crystals), and the shear modulus 4%, mostly too high (57)."}, "notes": ["The constants are the independent ones, in Voigt's notation.", "The first three moduli are a polycrystal's, as Hill's means of Reuss's and Voigt's bounds, and they give the sound speeds and the Debye temperature. The hydrostatic bulk modulus is a single crystal's, in the limit of zero pressure. The minimum conductivity is Cahill's estimate of what vibrations alone would carry in the same solid fully disordered, at high temperature, and isn't the crystal's.", "An elastically stable crystal can still have unstable vibrations.", "The values leave out spin–orbit coupling.", "The remaining notes are on the crystal's structure and ground state.", "With spin–orbit coupling a gap in r²SCAN is usually too narrow, so it needn't be nearer the real one than the gap without."], "caution": "Some of these results are doubtful; see the notes after them.", "structure": {"cell": {"a": 3.796}, "sites": [["W", "1a", 0, 0, 0], ["O", "3d", 0.5, 0, 0]], "relaxed_in": "r²SCAN", "starting_structure": "a calculated one from the Materials Project"}, "values": {"bulk_modulus_GPa": 256, "shear_modulus_GPa": 138, "young_modulus_GPa": 351, "poisson_ratio": 0.27, "elastically_stable": true, "elastic_constants_GPa": {"C11": 669, "C12": 50.2, "C44": 74.9}, "density_g_per_cm3": 7.04, "hydrostatic_bulk_modulus_GPa": 256, "bulk_modulus_bounds_GPa": [256, 256], "shear_modulus_bounds_GPa": [107, 169], "universal_anisotropy_index": 2.8, "bulk_over_shear_modulus": 1.86, "young_moduli_along_x_y_z_GPa": [662, 662, 662], "linear_compressibilities_along_x_y_z_per_TPa": [1.3, 1.3, 1.3], "longitudinal_sound_speed_km_per_s": 7.91, "transverse_sound_speed_km_per_s": 4.43, "mean_sound_speed_km_per_s": 4.93, "debye_temperature_K": 614, "minimum_lattice_thermal_conductivity_W_per_m_K": 1.6}, "measured": ["Measured on WO3 (phase not stated): Debye temperature 380 K (1 to 55 K, calorimetric, heat capacity).", "Measured on WO3 (P21/c): bulk modulus 27 GPa.", "Measured on WO3 (P21/c): density 7.16 g/cm³."], "ground_state": {"method": "r²SCAN", "program": "dft", "energy_above_hull_meV_per_atom": 45, "magnetic_order": "none"}, "notes_on_the_results": {"notes": ["The crystal is so anisotropic that its polycrystal's shear modulus, and what follows from that, is only a rough guide.", "The remaining notes are on the crystal's structure and ground state.", "The crystal lies 45 meV per atom above another structure of this formula, a measured one (COD 2106293) in space group P-1.", "At its size, the gap in r²SCAN is typically 20 to 40% too narrow, by our tests, and can be under half the real one."]}, "run_times": {"this_property": ["r²SCAN relaxation in a fixed cell for the elastic constants (4 atoms, 11×11×11 k-mesh, 1 step): 4 s on 16 vCPUs (Intel Xeon).", "r²SCAN relaxation in a fixed cell for the elastic constants (4 atoms, 11×11×11 k-mesh, 1 step): 8 s on 4 vCPUs (AMD EPYC).", "Together these used 96 vCPU-seconds."]}}